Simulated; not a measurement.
{"formula": "Sr2IrSnN", "space_group": "P4/mmm", "property": "optical response and colour of a metal", "method": {"name": "r²SCAN", "program": "dft", "known_error": "In our tests on 21 metals, its reflectance near 633 nm missed the measured one by 4 percentage points in the median, but by 19 to 28 in copper, TiN and AuAl₂, and in an earlier test by 38 in VN."}, "notes": ["The spectrum is that of independent particles, without local fields or spin–orbit coupling. The free electrons' damping isn't calculated, but taken as 0.1 eV. The transitions between bands are smeared by 0.1 eV, and their lifetimes, which would smooth peaks and dips, are left out.", "A reflectance is a flat surface's at normal incidence, and the colour is that of its mirror reflection in daylight. They and ε are means over polarisations. The film is free-standing and has that mean ε, and the sunlight is AM1.5G. The sphere is far smaller than the wavelength, and a value for a range is a mean over photon energy. The dip is the lowest clear local minimum from 390 to 750 nm, and its place is only rough.", "The lowest plasmon is taken as the first energy at which ε₁ rises through zero with an ε₂ under 2, or under 5 if that zero is sharp. The strongest peak of energy loss can lie far higher."], "structure": {"cell": {"a": 5.658, "c": 3.742}, "sites": [["Sr", "2e", 0, 0.5, 0.5], ["Ir", "1a", 0, 0, 0], ["Sn", "1c", 0.5, 0.5, 0], ["N", "1b", 0, 0, 0.5]], "relaxed_in": "r²SCAN", "starting_structure": "a calculated one from the Alexandria database"}, "values": {"unscreened_plasma_energy_of_free_electrons_eV": 4.46, "least_unscreened_plasma_energy_over_polarisations_eV": 4.07, "polarisation_of_plasmon_and_onset": "along c", "lowest_plasmon_eV": 7.1, "interband_onset_eV": null, "reflectance_percent": {"450 nm": 40, "550 nm": 45, "633 nm": 66, "650 nm": 68}, "permittivity_at_633_nm": {"ε1": -8.7, "ε2": 4.4}, "dip_in_reflectance": {"wavelength_nm": 500, "reflectance_percent": 37}, "interband_ε2": {"0.5 eV": 78, "0.75 eV": 59, "1 eV": 33, "1.25 eV": 18, "1.5 eV": 10, "2 eV": 3.9, "3 eV": 5.8, "5 eV": 4.5}, "plasmonic_quality_−ε1/ε2_at_633_nm": 2.0, "colour_CIELAB": {"L*": 75, "a*": 14, "b*": 9, "C*": 17}, "sunlight_absorbed_by_an_opaque_piece_percent": 36, "daylight_through_a_10_nm_film_percent": 62, "width_of_hyperbolic_range_eV": 0.0, "absorption_of_a_small_sphere_in_water_um2_per_um3": {"400 to 700 nm": 30, "700 to 1350 nm": 6.8}, "mean_interband_ε2_from_800_to_2500_nm": 38}, "ground_state": {"method": "r²SCAN", "program": "dft", "energy_above_hull_meV_per_atom": 128, "magnetic_order": "none"}, "notes_on_the_results": {"notes": ["The free electrons' plasma energy is 4.46 eV (4.1 across c and 5.2 along c). The plasmon is given for light polarised along c, where the crystal conducts best. That polarisation's ε₁ first rises through zero at 4.54 eV, but with an ε₂ of 2.3 that is too damped to count as a plasmon. With such a loss a zero counts only if its width is under a fifth of its energy, and this one's width is 1.32 eV. The lowest zero that is sharp, or has little loss, is the plasmon at 7.10 eV. By axis, the lowest plasmons are: none under 8 eV (a zero at 2.27 eV is too damped) across c and 7.10 eV (a zero at 4.54 eV is too damped) along c.", "Up to 8 eV, the mean ε₂ of the transitions between bands has local peaks of 6.9 at 3.2 eV and 5.3 at 5.3 eV. For light polarised along c, the ε₂ of the transitions between bands is already over 1 at 0.3 eV, the lowest energy that is looked at, so no onset is given. A clear window, in which it stays under 1 just above the plasmon, is looked for only where the plasmon lies under 5 eV.", "At 633 nm, by axis, ε is −3.6 + 3.7i across c and −19 + 5.7i along c. Depending on the polarisation, it reflects 55% across c and 88% along c, a contrast of 33 points.", "Between 0.5 and 5 eV, a small sphere of it in water absorbs with its most prominent peak at 3.88 eV, where its cross-section for each volume is 84 μm² per μm³ and ε is −3.0 + 2.5i for the polarisation that absorbs most. The sphere's plasmon needs ε₁ near −3.5 and a small ε₂.", "From 2.28 eV to 4.53 eV, ε₁ is negative for one polarisation and positive for another, and that is the widest of several such stretches. But to count as hyperbolic it has to be larger in size than ε₂ in both, and no such range is 0.05 eV wide. Within that stretch it comes nearest at 2.64 eV, where ε is 3.6 + 4.4i across c and −7.7 + 4.7i along c."]}, "run_times": {"this_property": ["r²SCAN single point with independent-particle optics (5 atoms, 504 k-points, 252-point k-mesh for the optics, 78 bands, k·p interpolation between the k-points): 35 s on 4 vCPUs (AMD EPYC)."]}}